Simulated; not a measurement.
{"formula": "NaBaScSi2O7", "space_group": "P2_1/m", "property": "lattice thermal conductivity", "of": {"temperature_K": 300}, "method": {"name": "harmonic phonons by finite displacements in r²SCAN", "program": "Our DFT code for the forces and phonopy 4.13 for the interpolation, with our own scripts for the force constants and sums", "known_error": "In our tests of r²SCAN, 11 of 136 crystals with a measured structure had an imaginary mode, and in 7 crystals whose lowest mode was at 20i to 73i cm⁻¹, VASP's lay within 9 cm⁻¹ of it."}, "notes": ["Wavevectors q are in the reciprocal axes of the conventional cell.", "The remaining notes are on the crystal's structure and ground state.", "The gap in r²SCAN is typically 20 to 30% too narrow, by our tests."], "caution": "Some of these results are doubtful; see the notes after them.", "structure": {"cell": {"a": 6.84, "b": 5.637, "c": 8.822, "beta": 109.45}, "sites": [["Na", "2e", 0.2285, 0.25, 0.0042], ["Ba", "2e", 0.206, 0.25, 0.5343], ["Sc", "2e", 0.8001, 0.25, 0.7335], ["Si", "2e", 0.5522, 0.25, 0.3193], ["Si", "2e", 0.8584, 0.25, 0.1562], ["O", "2e", 0.6129, 0.25, 0.1515], ["O", "2e", 0.763, 0.25, 0.4752], ["O", "2e", 0.8645, 0.25, 0.9757], ["O", "4f", 0.036, 0.5092, 0.7489], ["O", "4f", 0.4183, 0.0139, 0.3146]], "relaxed_in": "r²SCAN", "starting_structure": "a measured one from the Crystallography Open Database"}, "values": {"conductivity_W_per_m_K": null}, "ground_state": {"method": "r²SCAN", "program": "our DFT code", "energy_above_hull_meV_per_atom": 0, "magnetic_order": "none"}, "notes_on_the_results": {"notes": ["No conductivity was calculated, since the Boltzmann equation needs every phonon to be real.", "There are imaginary modes at 2 of the 8 wavevectors that were calculated. The lowest calculated mode is 32i cm⁻¹ at q = (1/2, 0, 0). It has 74% of its kinetic energy on O and 13% on Na. O moves furthest. So the crystal would distort at 0 K, unless zero-point motion prevents it. Heat can make such a structure stable, which harmonic phonons can't show."]}, "run_times": {"this_property": ["Our DFT code, r²SCAN single point (24 atoms, 48 k-points): 30 s on 4 vCPUs (AMD EPYC).", "Our DFT code, r²SCAN single point, 182 runs: from 11 s (24 atoms, 48 k-points) to 40 s (48 atoms, 24 k-points) on 16 vCPUs, summing to 67 min.", "Our DFT code, r²SCAN DFPT permittivity and Born charges with their ground state (24 atoms, 36 k-points, further k-points of its own for the field's response): 24 s on 16 vCPUs (AMD EPYC).", "phonopy, phonon spectrum and thermal properties from given force constants (24 atoms): 8 s on 4 vCPUs (AMD EPYC).", "phonopy, phonon density of states from given force constants (24 atoms): 3 s on 4 vCPUs (AMD EPYC).", "Together these used 18 vCPU-hours."]}}